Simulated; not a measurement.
{"formula": "MgTi5Ga3", "space_group": "P6_3/mcm", "property": "relaxed structure and formation energy", "method": {"name": "r²SCAN", "program": "dft", "known_error": "On alloys and other crystals with few anions or none in our tests, it missed measured formation enthalpies by 0.05 eV per atom and volumes by 1.5% on average. Its competing phases and elements may have used any of our builds. Put on one zero, their energies agreed within 0.13 meV per atom in nine of ten, but about one magnetic run in fifty ended in another state."}, "notes": ["A learned potential took the relaxation's first steps, and DFT finished it. No distortion of lower symmetry was looked for, except any that an order of spins or orbitals brings, so the crystal may be unstable against one.", "The hull is built from a list of measured and predicted phases of these elements, in the same method. Most of those were relaxed by a learned potential and then loosely by DFT, which in a few left the potential's cell as it was.", "In our tests the cohesive energies of 22 transition metals missed by 0.4 eV per atom on average, and a compound carries its elements' errors in proportion.", "The states at the Fermi level are averaged over about 0.1 eV.", "A label such as Ti1 counts that element's sites, in the structure's order.", "The formation energy is relative to hcp Mg, ω-Ti (lower in r²SCAN than its usual form) and α-Ga.", "Our list of phases has no other structure of this formula, so none was compared."], "caution": "Some of these results are doubtful; see the notes after them.", "values": {"formation_energy_eV_per_atom": -0.405, "energy_above_hull_meV_per_atom": 46, "cohesive_energy_eV_per_atom": 4.14, "band_gap_eV": 0.0, "states_at_fermi_level_per_eV_per_atom": 0.74, "unenhanced_sommerfeld_coefficient_mJ_per_K2_per_mol_of_atoms": 1.74, "density_g_per_cm3": 5.38, "volume_Å3_per_atom": 16.21, "magnetic_order": "antiferromagnetic", "kind_of_order_is_decided_in_this_method": false, "net_moment_μB_per_formula_unit": 0.0, "dimensions_of_bonding": 3, "is_polar": false, "nearest_neighbours_Å": {"Ti–Ga": 2.57, "Mg–Mg": 2.74, "Ti–Ti": 2.74}, "neighbours": {"Mg": "2 Mg at 2.74 Å, 6 Ti at 2.92 Å and 6 Ga at 3.02 Å", "Ti1": "8 Ti (2 at 2.74 and 6 at 2.97 Å) and 6 Ga at 2.92 Å", "Ti2": "5 Ga (1 at 2.57, 2 at 2.64 and 2 at 2.74 Å), 2 Mg at 2.92 Å and 4 Ti at 2.97 Å", "Ga": "9 Ti at 2.57 to 2.92 Å and 2 Mg at 3.02 Å"}, "shortest_distances_of_other_pairs_Å": {"Ga–Ga": 3.67}, "lowest_mixture_of_other_formulas": [{"formula": "Ti5Ga3", "space_group": "I4/mcm", "share_of_atoms": 0.889, "formation_energy_eV_per_atom": -0.507, "structure_is_from": "the Materials Project"}, {"formula": "Mg", "share_of_atoms": 0.111}], "energy_above_that_mixture_meV_per_atom": 46}, "structure": {"cell": {"a": 7.843, "c": 5.477}, "sites": [["Mg", "2b", 0, 0, 0], ["Ti", "4d", "1/3", "2/3", 0], ["Ti", "6g", 0.3285, 0, 0.25], ["Ga", "6g", 0.6561, 0, 0.25]], "relaxed_in": "r²SCAN", "before_relaxation": {"source": "a calculated one from the Alexandria database", "space_group": "P6_3/mcm", "cell": {"a": 7.889, "c": 5.483}, "sites": [["Mg", "2b", 0, 0, 0], ["Ti", "4d", "1/3", "2/3", 0], ["Ti", "6g", 0.3292, 0, 0.25], ["Ga", "6g", 0.6564, 0, 0.25]]}}, "notes_on_the_results": {"notes": ["The relaxed crystal is itself among the listed phases, one from Alexandria.", "The magnetic order is undecided, since the lowest states are too close to rank with confidence. DFT often gives a metal weak moments that the real one lacks, so this one's may not be real."]}, "run_times": {"relaxation_and_ground_state": ["The learned potential PET-MAD, first guess at the structure, which DFT may not use (18 atoms): 12 s on 4 vCPUs (Intel Xeon).", "r²SCAN single point, 8 runs (18 atoms): from 12 s (175 k-points, light settings) to 79 s (175 k-points, spin-polarised, light settings) on 4 vCPUs, summing to 5.3 min.", "r²SCAN single point, 11 runs (spin-polarised): from 7 s (18 atoms, 200 k-points, light settings) to 2.3 min (36 atoms, 144 k-points, light settings) on 16 vCPUs, summing to 8.8 min.", "r²SCAN relaxation (18 atoms, 175 k-points, spin-polarised, 5 steps): 42 s on 4 vCPUs (AMD EPYC).", "r²SCAN relaxation (18 atoms, 441 k-points, spin-polarised, 4 steps): 37 s on 16 vCPUs (AMD EPYC).", "r²SCAN single point (36 atoms, 144 k-points, spin-polarised, light settings): 46 min on 4 vCPUs (Intel Xeon 6975P-C).", "r²SCAN single point with band energies (18 atoms, 441 k-points, bands at 96 k-points, spin-polarised): 4.2 min on 4 vCPUs (Intel Xeon Platinum 8488C).", "Together these used 6.3 vCPU-hours."]}}